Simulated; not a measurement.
{"material": "amorphous Al₂O₃", "defect": "Ga in place of Al", "method": "These results are calculated by density functional theory, in the hybrid HSE06 unless a key names another functional. The film is modelled by 6 periodic cells, with no surface, which were chosen from 8 for a low energy and a wide gap. First the learned potential PET-MAD-S 1.6 quenched them from the melt at about 60 K/ps, with springs to keep hot anions from pairing. r²SCAN then aged each by keeping whichever of over 100 local disturbances lowered it, and r²SCAN+rVV10 relaxed it to zero stress. Plain r²SCAN then relaxed its atoms once more. Each site is a random Al atom of a cell. The film only relaxes about the defect, and isn't melted or annealed with it, so an impurity that was there during growth may be bonded otherwise. Our plane-wave PAW DFT code relaxed each charge at fixed volume and spin, first in r²SCAN (500 eV) from distorted starts and from the neighbouring charges' structures, and then in HSE06 (450 eV) from the best of those, at the k-point (¼, ¼, ¼), with Γ too for the band edges. Spin–orbit coupling and zero-point motion are left out. Charged cells have Kumagai and Oba's correction, and vertical levels that of Gake et al., both in our own code, with the film's dielectric constants from perturbation theory in r²SCAN, at Γ in one to three of its cells.", "known_error": "In our tests, mostly on vacancies, H and main-group guests in oxides and nitrides, a site's thermodynamic level in HSE06 moved by 0.05 eV in VASP at the same structures (root mean square), by 0.2 in a cell four times as large, and by 0.2 with 60% more starts, which moved a mean of six sites by 0.1. Most hardly moved, and a few by 1 eV or more. Those starts moved HSE06's vertical levels by 0.4 eV, and formation energies in both HSE06 and r²SCAN by 0.2, apart from two sites in Si₃N₄. Where we compared them, HSE06's gaps of such cells lay from about 1.5 eV under measured ones (SiO₂ and AlN) to about 1 over (Nb₂O₅), so whether a level near an edge is in a real film's gap isn't settled.", "check_against_measurements": "In HSE06, eleven vertical levels in amorphous oxides were 0.9 eV from measured absorption, photoemission and detrapping energies (root mean square), which misses our bar of 0.6, though an absorption also has the attraction that these leave out. The error in a change was 1.2 eV, against 2.1 for predicting none. HSE06's thermodynamic levels in two silicate glasses failed against redox potentials in melts: under 80% of pairs were in order, and changes were worse than predicting none. A melt compensates each charge and these cells don't, and the errors follow the defect's charge, by about 1 eV for each unit.", "definitions": "A level is the Fermi level at which two relaxed charges are equal in energy, whatever barrier lies between them. A vertical level keeps the atoms of its first charge, and has no attraction between electron and hole. Each method's edges are its own highest filled and lowest empty levels of the same cell with nothing added. They can be tail states, and they and the film's own traps can lie on the miscoordinated atoms that a fast quench leaves. U is the level at which a charge gains an electron less that at which it loses one. It is given only at sites where every carrier is on or beside the defect, and the spin on the Ga changes in both steps with no bond between anions made or broken, so its mean needn't be the difference of the mean levels. A carrier counts as spread if under about half of it lies in a sphere of 15 atoms' volume. So small a cell can't hold a shallow, hydrogen-like state. A state with no unpaired electron is spin-restricted. Each method has its own state of each charge, which is the lowest that it found, except that one with a spread carrier has to be 0.7 eV lower to count, and one with a carrier trapped elsewhere 0.5 eV. Charges that weren't tried can be lower, as the film itself can trap further carriers. A bond is any contact within 0.45 Å of the covalent radii's sum that no third atom bridges at over 80°. Formation energies have the Fermi level at the method's own valence edge, and exchange atoms with α-Ga and fcc Al. They leave out what the glass itself gained, where undoing the defect shows a gain. If the Ga held all the change, its formal valence would be the charge plus 3. An atom's spin or share is that in its Voronoi cell.", "charges_tried": ["+1", "0", "−1", "−2"], "site": "2 of 6", "place_angstrom": [1.35, 7.0, 5.89], "bonds_of_the_Al_that_was_there_in_r2scan": "O at 1.77, O at 1.81, O at 1.83, O at 1.88, O at 1.89 Å", "the_host_cells_atoms_by_number_of_bonds_in_r2scan": {"Al": {"4": 15, "5": 23, "6": 6}, "O": {"3": 53, "4": 13}}, "structure_before_relaxing_made_from_the_r2scan_host": {"lattice_angstrom": [[10.613, 0.201, -0.081], [0.205, 10.437, 0.081], [-0.082, 0.079, 10.507]], "positions_angstrom": {"Al1": [0.09, 1.56, 0.84], "Al2": [10.36, 4.73, 2.03], "Al3": [6.08, 9.12, 5.41], "Al4": [9.08, 7.19, 0.72], "Al5": [10.92, 10.19, 6.19], "Al6": [1.1, 4.56, 4.69], "Al7": [6.62, 8.23, 0.24], "Al8": [9.06, 8.56, 5.36], "Al9": [1.17, 6.33, 0.69], "Al10": [4.14, 3.89, 6.07], "Al11": [7.08, 5.2, 1.77], "Al12": [8.58, 2.74, 2.85], "Al13": [2.58, 0.48, 10.49], "Al14": [9.51, 4.34, 10.03], "Al15": [2.22, 7.5, 3.26], "Al16": [2.23, 0.08, 2.8], "Al17": [2.49, 2.92, 2.47], "Al18": [5.13, 1.25, 6.06], "Al19": [7.21, 7.86, 8.08], "Al20": [0.53, 5.56, 7.91], "Al21": [8.42, 10.6, 7.16], "Al22": [1.73, 3.21, 9.79], "Al23": [7.7, 0.56, 4.2], "Al24": [4.94, 3.39, 0.65], "Al25": [4.23, 6.46, 1.15], "Al26": [4.42, 6.78, 4.52], "Al27": [8.57, 10.39, 1.24], "Al28": [3.4, 0.84, 7.99], "Al29": [3.11, 9.39, 5.75], "Al30": [7.22, 7.48, 3.51], "Al31": [3.38, 5.25, 9.05], "Al32": [4.31, 8.61, 8.99], "Al33": [5.32, 0.55, 1.58], "Al34": [9.28, 2.84, 5.79], "Al35": [0.6, 8.96, 0.97], "Al36": [8.89, 1.88, 8.99], "Al37": [0.77, 8.59, 8.83], "Al38": [8.07, 4.79, 7.88], "Al39": [5.87, 0.5, 9.29], "Al40": [1.98, 2.05, 5.36], "Al41": [5.67, 2.74, 3.42], "Al42": [5.21, 6.2, 7.2], "Al43": [8.29, 5.3, 4.63], "O44": [8.32, 8.74, 7.01], "O45": [2.55, 9.13, 3.89], "O46": [5.61, 7.96, 4.1], "O47": [4.9, 7.86, 0.37], "O48": [7.68, 9.16, 4.2], "O49": [2.32, 1.61, 3.64], "O50": [1.3, 4.11, 2.92], "O51": [4.42, 4.56, 7.69], "O52": [2.65, 3.84, 5.13], "O53": [8.09, 3.51, 9.12], "O54": [4.93, 5.49, 5.53], "O55": [3.56, 0.18, 1.6], "O56": [6.92, 5.65, 3.52], "O57": [7.93, 7.68, 9.81], "O58": [6.89, 6.04, 7.9], "O59": [4.64, 10.19, 5.4], "O60": [0.76, 0.08, 1.77], "O61": [8.58, 7.0, 4.72], "O62": [9.1, 1.82, 7.19], "O63": [3.36, 1.94, 6.51], "O64": [9.35, 4.43, 3.54], "O65": [6.83, 9.94, 0.89], "O66": [7.57, 0.63, 8.7], "O67": [8.4, 4.39, 6.17], "O68": [5.33, 2.82, 5.15], "O69": [6.1, 9.01, 8.99], "O70": [10.71, 7.76, 10.08], "O71": [4.14, 6.87, 8.51], "O72": [3.13, 7.54, 5.64], "O73": [3.75, 6.57, 2.88], "O74": [10.49, 2.8, 9.6], "O75": [10.85, 8.54, 5.49], "O76": [1.85, 2.16, 0.93], "O77": [9.48, 8.92, 1.32], "O78": [8.15, 2.31, 4.53], "O79": [1.4, 6.33, 4.22], "O80": [1.78, 4.55, 8.55], "O81": [2.77, 6.14, 10.64], "O82": [0.5, 5.4, 6.19], "O83": [0.35, 2.83, 5.37], "O84": [1.73, 7.82, 1.67], "O85": [5.88, 7.9, 6.69], "O86": [1.59, 0.27, 5.76], "O87": [7.36, 7.29, 1.71], "O88": [10.36, 6.49, 1.81], "O89": [0.6, 4.6, 0.35], "O90": [8.48, 0.91, 2.59], "O91": [5.16, 1.19, 7.84], "O92": [9.6, 5.42, 8.55], "O93": [9.32, 0.88, 0.03], "O94": [9.36, 10.47, 5.44], "O95": [4.26, 3.12, 2.33], "O96": [1.21, 7.22, 7.77], "O97": [6.96, 3.41, 2.33], "O98": [9.81, 3.02, 1.61], "O99": [6.74, 0.37, 5.86], "O100": [2.28, 1.61, 9.1], "O101": [5.49, 5.13, 0.93], "O102": [5.94, 1.0, 3.18], "O103": [5.6, 1.76, 0.26], "O104": [8.56, 5.19, 0.74], "O105": [3.3, 9.5, 7.62], "O106": [3.5, 3.78, 10.14], "O107": [4.25, 10.33, 9.73], "O108": [1.6, 9.6, 10.1], "O109": [10.49, 9.99, 7.86], "Ga110": [1.35, 7.0, 5.89]}}, "gap_in_hse06_ev": 5.55, "gap_in_r2scan_ev": 4.45, "levels": [{"charges": "+1/0", "above_valence_edge_in_hse06_ev": 0.63, "below_conduction_edge_in_hse06_ev": 4.92, "above_valence_edge_in_r2scan_ev": -0.07, "notes_on_hse06": ["Here the spin changes on the atoms beside the Ga, and hardly on the Ga itself."]}, {"charges": "0/−1", "above_valence_edge_in_hse06_ev": 5.69, "below_conduction_edge_in_hse06_ev": -0.14, "above_valence_edge_in_r2scan_ev": 4.78, "notes_on_hse06": ["Here it lies above the conduction edge, so charge −1 is at best metastable."]}, {"charges": "−1/−2", "above_valence_edge_in_hse06_ev": 4.34, "below_conduction_edge_in_hse06_ev": 1.21, "above_valence_edge_in_r2scan_ev": 3.54}, {"charges": "0/−2", "above_valence_edge_in_hse06_ev": 5.02, "below_conduction_edge_in_hse06_ev": 0.53, "above_valence_edge_in_r2scan_ev": 4.16}], "vertical_levels": [{"from_charge": "+1", "to_charge": "0", "above_valence_edge_in_hse06_ev": 2.45, "below_conduction_edge_in_hse06_ev": 3.11}, {"from_charge": "−1", "to_charge": "0", "above_valence_edge_in_hse06_ev": 3.4, "below_conduction_edge_in_hse06_ev": 2.15}, {"from_charge": "−2", "to_charge": "−1", "above_valence_edge_in_hse06_ev": 2.43, "below_conduction_edge_in_hse06_ev": 3.12}], "u_by_charge_in_hse06_ev": {"−1": -1.35}, "states_in_hse06": [{"charge": "+1", "unpaired_electrons": 1, "carriers": "on or beside the defect", "lowest_of_the_charges_tried_at_fermi_levels": "below 0.63 eV", "formation_energy_in_r2scan_ev": 3.28, "correction_included_in_hse06_ev": 0.3, "bonds_of_the_added_Ga": "O at 1.80, O at 1.87, O at 1.89, O at 1.91, O at 1.93 Å", "atoms_with_most_spin": [{"atom": "O72", "spin": 0.82, "from_the_added_atom_angstrom": 1.9, "bonds": "Al at 1.82, Ga at 1.91 Å"}], "other_minima": [{"uncorrected_energy_over_this_in_hse06_ev": -0.05, "unpaired_electrons": 1, "carriers": "some trapped elsewhere in the film"}], "unpaired_electrons_tried_in_either_method": [1], "starts": {"HSE06": 3, "r²SCAN": 9}, "largest_force_ev_per_angstrom": 0.034, "relaxed_positions_of_atoms_that_moved_over_0.15_angstrom": {"Al15": [2.52, 7.43, 3.25], "Al25": [4.29, 6.4, 0.96], "Al26": [5.14, 6.31, 4.0], "Al30": [7.34, 7.63, 3.41], "O45": [2.71, 9.04, 3.96], "O56": [6.77, 5.67, 3.52], "O64": [9.21, 4.49, 3.46], "O72": [3.05, 7.71, 6.06], "O73": [3.96, 6.45, 2.72], "O79": [1.78, 6.32, 4.34], "O96": [1.07, 7.18, 7.89]}}, {"charge": "0", "unpaired_electrons": 0, "lowest_of_the_charges_tried_at_fermi_levels": "above 0.63 eV and below 5.02 eV", "formation_energy_in_r2scan_ev": 3.21, "bonds_of_the_added_Ga": "O at 1.83, O at 1.87, O at 1.91, O at 1.94, O at 1.95 Å", "unpaired_electrons_tried_in_either_method": [0], "starts": {"HSE06": 1, "r²SCAN": 11}, "largest_force_ev_per_angstrom": 0.031}, {"charge": "−1", "unpaired_electrons": 1, "carriers": "on or beside the defect", "formation_energy_in_r2scan_ev": 7.99, "correction_included_in_hse06_ev": 0.16, "bonds_of_the_added_Ga": "O at 1.88, O at 1.92, O at 1.98, O at 2.02, O at 2.08 Å", "atoms_with_most_spin": [{"atom": "Ga110", "spin": 0.22}, {"atom": "Al29", "spin": 0.19, "from_the_added_atom_angstrom": 2.7, "bonds": "O at 1.80, O at 1.88, O at 1.89, O at 1.96, O at 1.99 Å"}, {"atom": "O75", "spin": 0.1, "from_the_added_atom_angstrom": 1.9, "bonds": "Al at 1.72, Al at 1.78, Ga at 1.88 Å"}], "other_minima": [{"uncorrected_energy_over_this_in_hse06_ev": 0.23, "unpaired_electrons": 1}], "unpaired_electrons_tried_in_either_method": [1], "starts": {"HSE06": 2, "r²SCAN": 14}, "largest_force_ev_per_angstrom": 0.021, "relaxed_positions_of_atoms_that_moved_over_0.15_angstrom": {"Al5": [11.0, 10.01, 6.1], "Al26": [4.59, 6.68, 4.43], "O54": [5.1, 5.41, 5.48], "O61": [8.43, 6.95, 4.77], "O72": [3.48, 7.46, 5.62], "O75": [10.67, 8.47, 5.27], "O79": [1.57, 6.32, 4.22], "O96": [1.19, 7.17, 7.94], "Ga110": [1.45, 7.17, 5.94]}}, {"charge": "−2", "unpaired_electrons": 0, "carriers": "on or beside the defect", "lowest_of_the_charges_tried_at_fermi_levels": "above 5.02 eV", "formation_energy_in_r2scan_ev": 11.53, "correction_included_in_hse06_ev": 0.74, "bonds_of_the_added_Ga": "O at 1.93, O at 1.96, O at 2.04, O at 2.15, Al at 2.49 Å", "unpaired_electrons_tried_in_either_method": [0, 2], "starts": {"HSE06": 1, "r²SCAN": 32}, "largest_force_ev_per_angstrom": 0.024, "relaxed_positions_of_atoms_that_moved_over_0.15_angstrom": {"Al2": [10.18, 4.77, 2.08], "Al4": [9.16, 7.38, 0.72], "Al5": [10.87, 10.03, 6.17], "Al6": [1.22, 4.7, 4.71], "Al8": [8.93, 8.48, 5.36], "Al10": [4.08, 4.09, 5.91], "Al11": [7.08, 4.98, 1.67], "Al15": [2.61, 7.39, 3.23], "Al25": [4.32, 6.35, 0.98], "Al26": [5.16, 6.21, 4.19], "Al30": [7.25, 7.59, 3.37], "Al31": [3.41, 5.23, 8.9], "Al35": [0.7, 8.93, 1.08], "Al41": [5.52, 2.65, 3.38], "Al42": [5.3, 6.18, 6.97], "Al43": [7.9, 5.28, 4.76], "O45": [2.78, 9.03, 3.87], "O50": [1.15, 4.15, 2.97], "O51": [4.49, 4.54, 7.55], "O52": [2.64, 3.69, 5.01], "O54": [6.27, 5.4, 5.48], "O56": [6.66, 5.79, 3.17], "O61": [8.42, 6.96, 4.62], "O63": [3.24, 1.81, 6.53], "O64": [8.96, 4.5, 3.49], "O67": [8.56, 4.42, 6.24], "O68": [5.17, 2.82, 5.1], "O70": [10.71, 7.82, 10.22], "O72": [4.0, 5.89, 5.5], "O73": [4.01, 6.39, 2.72], "O75": [10.65, 8.45, 5.44], "O77": [9.57, 9.04, 1.4], "O79": [1.65, 6.36, 4.17], "O82": [0.65, 5.49, 6.17], "O86": [1.48, 0.2, 5.68], "O87": [7.51, 7.53, 1.63], "O96": [1.21, 7.19, 8.03], "O97": [6.85, 3.31, 2.37], "O98": [9.83, 2.97, 1.78], "O101": [5.56, 5.01, 0.73], "Ga110": [1.65, 7.25, 5.92]}}]}